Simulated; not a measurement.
{"formula": "La5PdSe8", "space_group": "I-4", "property": "orbital make-up of the electronic states", "method": {"name": "r²SCAN+rVV10, with Löwdin's projections of the states", "program": "our DFT code", "known_error": "In our tests on 61 crystals, our DFT code and VASP agreed within 0.05 eV on a centre and 1 point on a share nine times in ten, but another choice of orbitals often changes a share by 10 to 60% of itself, and typically moves a centre by 0.1 eV, or by 0.3 for an early metal's d and 0.7 for a metal's p."}, "notes": ["Our DFT code projects the states on free atoms' orbitals, made orthogonal by Löwdin's method, and our own script averages over energy, so counts and shares are approximate.", "A shell's centre is the mean energy of the middle 80% of its filled states, over all its element's atoms, and its marks are the means around their 10% and 90% points. Its count includes its share of the bonds, so a formally empty shell has one too.", "Energies are from the valence-band top, and states are counted down to −12 eV, or −17 for La 5d and Se 4p. A shell may have gaps between its marks, so its centre is a mean and needn't be a level. Weight in a distant band can pull a mark far out, and the centre too.", "The shares of the highest filled and the lowest empty state are means over any states that are degenerate with them. Those within 0.3 eV can differ, since a flatter band nearby can outweigh that state.", "The rest of the states lies in shells that aren't named, such as most elements' outer s, or in no orbital, as between the atoms. Most metals' empty p shells aren't projected on, so their neighbours' counts and shares take in part of that weight.", "The d shell of La is wide enough to take in part of the neighbours' states, so its weight in the filled states can be too high.", "The f shell of La is empty in the free atom, so its count is mixed in from other states, and its weight in the filled states depends much on the projection.", "r²SCAN puts the empty f levels of La too low, so their share of the lowest empty states can be too high.", "These states are calculated without spin–orbit coupling, which would split Se 4p.", "The remaining notes are on the crystal's structure and ground state.", "Without a U, the gap in r²SCAN+rVV10 of a compound with moments on an open d shell can be several times too narrow.", "r²SCAN+rVV10 can choose the wrong magnetic order, or give one to a crystal that really has none."], "structure": {"cell": {"a": 8.901, "c": 9.193}, "sites": [["La", "2a", 0, 0, 0], ["La", "8g", 0.1308, 0.2517, 0.614], ["Pd", "2c", 0, 0.5, 0.25], ["Se", "8g", 0.0602, 0.1955, 0.289], ["Se", "8g", 0.0815, 0.3174, 0.9288]], "relaxed_in": "r²SCAN+rVV10", "starting_structure": "a calculated one from the Alexandria database"}, "values": {"filled_shells": {"La 5d": {"electrons_per_atom": 1.8, "centre_eV": null, "lower_mark_eV": null, "upper_mark_eV": -1.3}, "La 4f": {"electrons_per_atom": 0.2, "centre_eV": -1.77, "lower_mark_eV": -3.3, "upper_mark_eV": -0.5}, "Pd 4d": {"electrons_per_atom": 9.2, "centre_eV": -1.33, "lower_mark_eV": -3.2, "upper_mark_eV": -0.3}, "Se 4p": {"electrons_per_atom": 4.6, "centre_eV": -2.57, "lower_mark_eV": -4.0, "upper_mark_eV": -1.0}}, "shares_within_0.3_eV_of_the_valence_band_top_percent": {"Pd 4d": 48, "Se 4p": 36, "La 5d": 9, "La 4f": 3, "the rest": 5}, "shares_within_0.3_eV_of_the_conduction_band_bottom_percent": {"Pd 4d": 47, "Se 4p": 26, "La 5d": 16, "La 4f": 5, "the rest": 5}, "shares_of_the_highest_filled_state_percent": {"Se 4p": 44, "Pd 4d": 39, "La 5d": 8, "La 4f": 3, "the rest": 6}, "shares_of_the_lowest_empty_state_percent": {"Pd 4d": 50, "Se 4p": 26, "La 5d": 11, "La 4f": 6, "the rest": 6}}, "ground_state": {"method": "r²SCAN+rVV10", "program": "our DFT code", "energy_above_hull_meV_per_atom": 88, "magnetic_order": "antiferromagnetic"}, "notes_on_the_results": {"notes": ["Part of La 5d lies far down, among the s bands, which pull its lower mark down to −11.1 eV, and can pull its centre too, which comes out at −3.51 eV, so neither is given as a value."]}, "run_times": {"this_property": ["Our DFT code, r²SCAN+rVV10 single point with density of states (28 atoms, 48 k-points, 320-point k-mesh for the density of states, spin-polarised): 5.1 min on 16 vCPUs (AMD EPYC)."]}}